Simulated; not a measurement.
{"formula": "Tl2Sn2S5", "space_group": "C2/c", "property": "band gap under pressure", "method": {"name": "r²SCAN+rVV10, from cells of slightly less and more volume with the shape and atoms relaxed, at 0 K", "program": "dft", "known_error": "In our tests of r²SCAN on nine mostly stiff crystals without moments, the gap's dE/d ln V was on average 1.0 eV from the measured one and its dE/dP 7 meV per GPa, though a soft crystal's error per GPa can be many times that."}, "notes": ["The slopes leave out spin–orbit coupling, which can change them.", "The remaining notes are on the crystal's structure and ground state.", "The gap in r²SCAN+rVV10 is typically 20 to 30% too narrow, by our tests."], "structure": {"cell": {"a": 11.127, "b": 7.659, "c": 11.554, "beta": 108.38}, "sites": [["Tl", "8f", 0.2205, 0.3263, 0.317], ["Sn", "8f", 0.0934, 0.1577, 0.941], ["S", "4e", 0, 0.674, 0.25], ["S", "8f", 0.0128, 0.1398, 0.1155], ["S", "8f", 0.1962, 0.4515, 0.0396]], "relaxed_in": "r²SCAN+rVV10", "starting_structure": "a measured one from the Crystallography Open Database"}, "values": {"gap_slope_with_pressure_meV_per_GPa": null, "gap_slope_with_log_volume_eV": null, "least_direct_gap_slope_with_log_volume_eV": 1.79, "hydrostatic_bulk_modulus_GPa": 33.7}, "ground_state": {"method": "r²SCAN+rVV10", "program": "dft", "energy_above_hull_meV_per_atom": 10, "band_gap_eV": 1.63, "band_gap_with_spin_orbit_eV": 1.62, "magnetic_order": "none"}, "notes_on_the_results": {"notes": ["With 2% less and more volume (steps of 0.02 in ln V), and the shape and atoms relaxed, the pressure changes by +0.71 and −0.64 GPa, which is a bulk modulus of 33.7 GPa. Each 1% of volume changes a by 0.29%, b by 0.59% and c by 0.14%, and the angles too.", "The r²SCAN+rVV10 gap changes by −54 meV when squeezed and by +41 meV when stretched. Those make no single slope, as the top of the valence bands moves to another k-point when squeezed. The squeezed side alone gives a dE/d ln V of 2.71 eV and the stretched side 2.03, and neither counts as a result.", "The least direct gap changes by −37 meV when squeezed and by +34 meV when stretched, so its dE/d ln V is 1.79 eV and its dE/dP is −53.0 meV per GPa."]}, "run_times": {"this_property": ["r²SCAN+rVV10 relaxation in a fixed cell, 7 runs (18 atoms, 96 k-points): from 18 s (3 steps) to 48 s (6 steps) on 16 vCPUs (AMD EPYC), summing to 3.5 min.", "r²SCAN+rVV10 single point with band energies, 3 runs (18 atoms, 24 k-points): from 12 s (bands at 46 k-points) to 15 s (bands at 47 k-points) on 16 vCPUs (AMD EPYC), summing to 41 s.", "Together these used 67 vCPU-minutes."]}}